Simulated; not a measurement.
{"formula": "Mg3VBr8", "space_group": "R-3m", "property": "electric field gradients and quadrupole couplings", "method": {"name": "r²SCAN+U+rVV10 (U = 1 eV on V)", "program": "dft", "known_error": "In our tests on 74 crystals, none a known magnet or with a U, 83 quadrupole couplings lay typically 10% from the measured ones, but small ones can be far off, and in four salts with nearly degenerate d orbitals Fe's Mössbauer splittings were mostly 1.6 to 3 times too large."}, "notes": ["The gradients are for atoms at rest. Vzz is the tensor's principal value of largest size. A coupling is the size of eQVzz/h, for the isotope's tabulated quadrupole moment Q (Stone, IAEA, INDC(NDS)-0833, 2021). A site's number counts its element's sites in the structure's order.", "The gradients are those of the magnetic state, whose order, uneven filling of the orbitals or slight distortion can give a site a gradient or an asymmetry that the structure's symmetry forbids. Where it makes a site's atoms differ, the largest is given. An NQR line leaves out the hyperfine field of that order, which would split it.", "The remaining notes are on the crystal's structure and ground state.", "In our tests on five chlorides and bromides, the gap in r²SCAN with a U was up to 1.5 eV too narrow.", "r²SCAN+U+rVV10 can choose the wrong magnetic order, or give one to a crystal that really has none."], "caution": "Some of these results are doubtful; see the notes after them.", "structure": {"cell": {"a": 7.638, "c": 18.792}, "sites": [["Mg", "9d", 0.5, 0, 0.5], ["V", "3b", 0, 0, 0.5], ["Br", "6c", 0, 0, 0.2465], ["Br", "18h", 0.1658, 0.8342, 0.5796]], "relaxed_in": "r²SCAN+U+rVV10 (U = 1 eV on V)", "starting_structure": "a calculated one from the Alexandria database"}, "values": {"sites": {"Mg": {"Vzz_1e21_V_per_m2": 0.117, "asymmetry": 0.02, "isotope": "25Mg", "quadrupole_coupling_size_MHz": 0.561, "highest_NQR_line_MHz": 0.168}, "V": {"Vzz_1e21_V_per_m2": 0.054, "asymmetry": 0.07, "isotope": "51V", "quadrupole_coupling_size_MHz": 0.068, "highest_NQR_line_MHz": 0.015}, "Br1": {"Vzz_1e21_V_per_m2": -3.06, "asymmetry": 0.0, "Vzz_axis": "along c", "isotope": "79Br", "quadrupole_coupling_size_MHz": 22.8, "highest_NQR_line_MHz": 11.4}, "Br2": {"Vzz_1e21_V_per_m2": -3.91, "asymmetry": 0.95, "Vzz_axis": "at 71° to its shortest bond (to V)", "isotope": "79Br", "quadrupole_coupling_size_MHz": 29.2, "highest_NQR_line_MHz": 16.6}}}, "ground_state": {"method": "r²SCAN+U+rVV10", "program": "dft", "energy_above_hull_meV_per_atom": 0, "magnetic_order": "antiferromagnetic"}, "notes_on_the_results": {"notes": ["By Löwdin's projections, Br1's p orbital along the axis of Vzz holds 1.91 electrons, and the two across it 1.89 each on average; Br2's p orbital along the axis of Vzz holds 1.90 electrons, and the two across it 1.86 each on average. These counts move charge from anions to cations, so they compare only between sites with like neighbours, and to about 0.03 electron. In our tests an imbalance of under 0.2 electron followed the gradient poorly.", "Where the asymmetry is near 1, Vzz's sign and axis say little.", "The remaining notes are on the crystal's structure and ground state.", "The spins lie 7.6 Å or more apart and hardly couple, so they would be paramagnetic at all but the lowest temperatures."]}, "run_times": {"this_property": ["r²SCAN+U+rVV10 single point with electric field gradients (24 atoms, 64 k-points, spin-polarised): 38 s on 16 vCPUs (Intel Xeon).", "r²SCAN+U+rVV10 single point (24 atoms, 64 k-points, spin-polarised): 41 s on 16 vCPUs (Intel Xeon).", "Together these used 21 vCPU-minutes."]}}